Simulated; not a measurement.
{"material": "amorphous Ti₀.₈Sc₀.₂O₁.₆₃N₀.₁₈ on Si₃Ge", "family": "amorphous insulators on silicon, germanium and other cubic channels", "design": {"channel": "Si3Ge", "host": "Ti", "guest": "Sc", "share": 0.2, "nitrogen": 0.1}, "what": "band alignment of amorphous Ti₀.₈Sc₀.₂O₁.₆₃N₀.₁₈ and Si₃Ge(001), as the mean of 10 stacks", "method": "A stack is periodic, with two abrupt interfaces on Si₃Ge(001), and has no native oxide, interlayer or hydrogen. No fixed charge is added. The insulator has just enough extra anions to take the electrons of the faces' cut bonds. The channel is an unstrained, ordered cell of eight atoms, and not a random alloy. The insulator was melted and quenched between the faces by the learned potential PET-MAD, with every mass set to 25 u, under restraints that keep the channel whole, its back bonds free of anions, the anions apart and the film unpolarised. Then r²SCAN relaxed it for up to about eight steps at one k-point, with the channel's inner planes held, and lined up the two sides by the potentials at their atoms. The insulator's edges are medians over 6 cells of the glass alone, which PET-MAD quenched and r²SCAN relaxed. They are from PBE0 with 1/ε∞ of exact exchange, in one snapshot of PET-MAD's zero-point and 300 K vibrations. The channel's edges are HSE06's at r²SCAN's lattice, with the valence edge raised as spin–orbit coupling raises r²SCAN's. The code is our DFT code, but for the channel's lattice and spin–orbit shift and the glass's ε∞, which are VASP's. VASP is version 6.6.1, in our patched build r9 for the channel, and our patched build r10 for the permittivity. Stacks and cells of the glass are tested by their structures, with limits of our own, and those that fail are left out of the means. A stack fails if no chain of bonds leads through its insulator, if it holds a molecule of N₂, or if it partly crystallised. A cell of the glass fails for either of the last two reasons, and also counts as partly crystallised if neighbouring cations' bond-order vectors q₆ overlap by over 0.5 on average. One with a bond between two anions is also run in r²SCAN on 2×2×2 k-points, and fails unless it has a gap of at least 0.5 eV there. Any that fail several tests are counted under only one. The method's own check against measurements was made without these tests. In 5 of the 6 cells of the glass that count, the conduction edge passes over a different number of empty levels in the snapshot than at rest, so its shift with the vibrations is partly a change of level. PET-MAD gives forces in two ways, as the gradient of its energy and by a quicker direct prediction, which needn't agree with it. The glass alone was quenched with the gradient. The stacks, and the glasses in the method's own check against measurements, were quenched with the direct forces. On average, the middles of the stacks' films are 96% as dense as the glass. The optical permittivity is from r²SCAN in VASP.", "check_against_measurements": {"summary": "This method failed its check, against internal photoemission from one group on 12 channels and photoemission from seven groups on silicon. Between channels, a change in the insulator's conduction edge over the channel's valence edge was 0.68 eV off (root mean square), where 0.5 was allowed and predicting no change gives 0.70. A change of insulator was 0.69 eV off for electrons, against 0.64, and 0.87 for holes, against 0.92. Without silica, both were about twice as far off as predicting no change. Against internal photoemission, the conduction edges of insulators other than silica lay 0.5 eV too low on silicon, on average, and 0.5 eV too high on germanium. Barriers for holes were 0.7 eV too high on average, and Al₂O₃'s and HfO₂'s on silicon 0.9 to 2.3 eV too high. Nine of the alloy channels weren't compared, SiGe among them. The channel's gap, which the barrier for electrons subtracts, is unchecked, as are the density, the permittivity and the bonds.", "properties": {}}, "caveats": ["The potential feels no long-range field, and it sets where the ions near the interface end up, and so the interface's dipole. Melting eight pairs again in r²SCAN moved their mean barriers by up to 0.7 eV, and the standard errors leave that out.", "A stack has a gap if r²SCAN gives it over 0.3 eV at its one k-point. The others are averaged in, and the mean is unsound if they are the majority.", "By our own rule, a cell is partly crystallised if its cations' strongest Bragg peak is over half a perfect crystal's. Glassy ones have 0.15 to 0.4 of it, and some lie between.", "The hybrid's gaps of these glasses can miss those of real films by about 2 eV either way. Silica's is 9.9 eV against a measured 8.9 (Afanas'ev and Stesmans, 2000)."], "against_photoemission": "This very pair wasn't compared. In the check's TiO₂ on Si, the barrier for holes is 1.13 eV above one group's measured value. Nitrogen moves the valence edge, and this design may miss by another amount.", "percent_of_stacks_with_a_gap": 30.0, "channel_gap_ev": 0.915, "values": {"electron_barrier_ev": null, "hole_barrier_ev": null, "insulator_gap_ev": 4.144, "density_g_cm3": 3.468, "optical_permittivity": 4.979}, "standard_errors_of_sampling": {"electron_barrier_ev": 0.095, "hole_barrier_ev": 0.094, "insulator_gap_ev": 0.113, "density_g_cm3": 0.06, "optical_permittivity": 0.114}, "standard_deviation_between_stacks_ev": 0.191, "with_the_glass_edges_from": {"r2scan": {"electron_barrier_ev": null, "hole_barrier_ev": null}, "hse06": {"electron_barrier_ev": null, "hole_barrier_ev": null}, "dielectric_dependent_pbe0_at_rest": {"electron_barrier_ev": null, "hole_barrier_ev": null}}, "tests_of_the_structures": {"stacks": {"calculated": 10, "passed": 10}, "cells_of_the_glass": {"calculated": 6, "passed": 6}}, "definitions": "The barrier for holes is the channel's valence edge less the insulator's, and that for electrons is the insulator's conduction edge less the channel's. By our own rule, the glass's valence edge passes over one filled level for every 20 anions, which in oxides usually puts it 0.2 to 0.7 eV under the highest, and with nitrogen can put it further. Its conduction edge passes over up to as many empty levels that are spread over fewer than ten atoms.", "notes_on_the_results": {"why_null": "Most of this design's stacks have no gap, so charge can cross their interfaces and pin the line-up. The mean barriers are left null, as are those of each stack with no gap."}, "run_times": ["r²SCAN and HSE06 on the channel's crystal in our DFT code (8 atoms): 120 s on 16 vCPUs (Intel Xeon).", "melt and quench of the insulator on the channel with PET-MAD, 10 runs (227 atoms): 478 to 1,334 s each on 16 vCPUs (AMD EPYC, Intel Xeon).", "r²SCAN relaxation of the stack in our DFT code, 10 runs (227 atoms): 184 to 626 s each on 16 vCPUs (AMD EPYC, Intel Xeon).", "melt, quench and vibrations of the glass with PET-MAD, on its energy's gradient, 6 runs (112 atoms): 3,132 to 5,152 s each on 4 vCPUs (AMD EPYC).", "r²SCAN relaxation of the glass in our DFT code, 6 runs (112 atoms): 120 to 508 s each on 16 vCPUs (AMD EPYC).", "levels of the glass in our DFT code, once with HSE06 and twice with dielectric-dependent PBE0, 6 runs (112 atoms): 300 to 1,060 s each on 16 vCPUs (AMD EPYC, Intel Xeon)."]}